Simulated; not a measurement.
{"formula": "Tl2MgCrF6", "space_group": "I4/mmm", "property": "band gap", "method": {"name": "HSE06, without phonons or spin–orbit coupling, but for the values that name the coupling", "program": "dft", "known_error": "In our tests on 44 magnetic insulators of 3d metals, HSE06 missed the measured gap, mostly an edge of absorption, by 0.7 eV on average, and was usually too wide."}, "notes": ["Excitations within a partly filled d shell can absorb light far below this gap.", "That is with the moments along c, and is only an estimate, since a magnet's band edges may be other states in the two methods.", "Coordinates of k are in the reciprocal axes of the conventional cell.", "The remaining notes are on the crystal's structure and ground state.", "r²SCAN+U can choose the wrong magnetic order, or give one to a crystal that really has none."], "caution": "The crystal's structure or ground state is in some doubt; see the notes after the results.", "structure": {"cell": {"a": 5.962, "c": 8.044}, "sites": [["Tl", "4d", 0, 0.5, 0.25], ["Mg", "2a", 0, 0, 0], ["Cr", "2b", 0, 0, 0.5], ["F", "4e", 0, 0, 0.2532], ["F", "8h", 0.2378, 0.2378, 0]], "relaxed_in": "r²SCAN+U (U = 1 eV on Cr)", "starting_structure": "a calculated one from the Alexandria database"}, "values": {"band_gap_eV": 2.54, "gap_type": "direct", "valence_top_at": "zone-boundary point k = (0, 0, 1)", "conduction_bottom_at": "zone-boundary point k = (0, 0, 1)", "least_direct_gap_eV": 2.54, "band_gap_with_spin_orbit_eV": 2.43, "sizes_of_the_largest_moments_within_atomic_spheres_μB": {"Cr": 3.16}}, "ground_state": {"method": "r²SCAN+U", "program": "dft", "energy_above_hull_meV_per_atom": 51, "band_gap_eV": 1.11, "band_gap_with_spin_orbit_eV": 1.0, "magnetic_order": "ferromagnetic", "kind_of_order_is_decided_in_this_method": false}, "notes_on_the_results": {"notes": ["Both edges belong to the majority spin.", "The gap with spin–orbit coupling is HSE06's, less the 0.11 eV that the coupling takes from the gap in r²SCAN+U on this structure.", "The remaining notes are on the crystal's structure and ground state.", "The magnetic order is undecided, since the lowest states are too close to rank with confidence.", "The gap depends on the order: in r²SCAN+U and on the same k-points, another state, with opposed spins and no net moment, has a gap that is 0.28 eV wider."]}, "run_times": {"this_property": ["HSE06 single point with band energies (10 atoms, 75 k-points, bands at 4 k-points, spin-polarised): 30 s on 16 vCPUs (Intel Xeon)."]}}